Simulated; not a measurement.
{"material": "amorphous Nb₀.₉Sr₀.₁O₂.₃₅ on GaN", "family": "amorphous insulators on GaN and silicon carbide", "design": {"channel": "GaN", "host": "Nb", "guest": "Sr", "share": 0.1, "nitrogen": 0}, "what": "one cell of amorphous Nb₀.₉Sr₀.₁O₂.₃₅", "formula": "Nb26Sr3O68", "method": "Quenched from the melt with the learned potential PET-MAD, which also gave the vibrations, and relaxed with its cell in r²SCAN (our DFT code). The gap with vibrations is from one snapshot, so its difference from the gap at rest is noisy. A gap is at Γ. It passes over one filled level for every 20 anions, and up to as many empty ones that are spread over fewer than ten atoms. The number of empty levels that are passed over is 0 in r²SCAN, 0 in HSE06, and in dielectric-dependent PBE0 0 at rest and 1 in the snapshot. So those four gaps may not all end on the same level. With no empty level passed over in each, and the same filled ones, the gaps would be 3.62, 4.66, 5.46 and 5.00 eV. Our DFT code is version 0.2.0, and VASP is version 6.6.1, in our patched build r10. PET-MAD gives forces in two ways, as the gradient of its energy and by a quicker direct prediction, which needn't agree with it. This cell was quenched with the gradient, and the glasses in the method's own check against measurements with the direct forces. The optical permittivity is from r²SCAN in VASP.", "check_against_measurements": {"summary": "Barriers for holes were compared with 18 photoemission values from three groups, mostly of simple oxides on GaN. A change of insulator within one group's values was 0.63 eV off, against 1.03 eV for predicting no change, but among the metal oxides alone it was hardly better than predicting no change. Barriers for electrons failed the same check (1.6 eV off, no better than no change), and oxynitrides, the interface's own dipole and the other properties are unchecked.", "properties": {"barrier for holes": {"bar": "missed, with an error in a change of 0.63 eV, where 0.5 was allowed and predicting no change gives 1.03", "least_change_taken_as_resolved": "0.65 eV"}}, "failed": {"barrier for electrons": "an error in a change of 1.63 eV, against a bar of 0.50 and 1.60 for predicting no change"}}, "known_limit": "Against 12 measured cases on GaN and SiC, ten of this method's conduction edges were within about 0.8 eV, as often high as low. MgO's was about 3 eV too low, and that of an oxide of Al and Ti 1.5 eV too high. So a change in the barrier for electrons between insulators was no better than predicting none.", "caveats": ["By our own rule, a cell is partly crystallised if its cations' strongest Bragg peak is over half a perfect crystal's. Glassy ones have 0.15 to 0.4 of it, and some lie between.", "The hybrid's gaps of these glasses can miss those of real films by about 2 eV either way. Silica's is 9.9 eV against a measured 8.9 (Afanas'ev and Stesmans, 2000), and MgO's barriers on GaN are 2.3 eV for holes and 0.1 for electrons, against a measured 1.2 and 2.8 (Supardan and colleagues, 2019)."], "quench_ps": 13.8, "partly_crystallised": false, "density_g_cm3": 4.012, "optical_permittivity_zz": 3.936, "gap_ev": {"r2scan": 3.621, "hse06": 4.656, "dielectric_dependent_pbe0": 5.46, "dielectric_dependent_pbe0_with_vibrations": 5.124}, "cations": {"Nb": {"anions_around": 5.385, "median_bond_angstrom": 1.955}, "Sr": {"anions_around": 7.0, "median_bond_angstrom": 2.619}}, "largest_force_left_ev_angstrom": 0.037, "structure_from_learned_potential": {"lattice_angstrom": [[11.729, 0.0, 0.0], [0.0, 11.729, 0.0], [0.0, 0.0, 11.729]], "sites_fractional": [["O", 0.6002, 0.4461, 0.5044], ["Sr", 0.1355, 0.9636, 0.551], ["O", 0.1387, 0.7602, 0.9316], ["O", 0.7647, 0.8321, 0.4899], ["Nb", 0.4411, 0.4003, 0.5106], ["O", 0.2105, 0.9331, 0.3582], ["O", 0.9521, 0.0333, 0.5773], ["Nb", 0.1278, 0.6651, 0.0625], ["O", 0.8509, 0.4561, 0.4287], ["O", 0.479, 0.6363, 0.8601], ["Nb", 0.9305, 0.0632, 0.9289], ["O", 0.3346, 0.7616, 0.3353], ["O", 0.0962, 0.6485, 0.7251], ["O", 0.7264, 0.6524, 0.0448], ["O", 0.6756, 0.2961, 0.3573], ["Nb", 0.2291, 0.6051, 0.5788], ["Nb", 0.1763, 0.7726, 0.3247], ["Nb", 0.082, 0.4999, 0.7913], ["O", 0.4401, 0.4462, 0.6666], ["Nb", 0.3709, 0.154, 0.6132], ["O", 0.2908, 0.2944, 0.5353], ["O", 0.4999, 0.8776, 0.4984], ["O", 0.1497, 0.7939, 0.1686], ["Nb", 0.8268, 0.3321, 0.8323], ["O", 0.6658, 0.9601, 0.1231], ["O", 0.1647, 0.8796, 0.7347], ["O", 0.124, 0.3314, 0.7993], ["O", 0.0867, 0.1035, 0.8833], ["O", 0.7602, 0.0429, 0.911], ["O", 0.1014, 0.6177, 0.3059], ["O", 0.4447, 0.9807, 0.2694], ["O", 0.8315, 0.9979, 0.3261], ["Nb", 0.4004, 0.5175, 0.8077], ["O", 0.2476, 0.5108, 0.8419], ["O", 0.4514, 0.392, 0.903], ["O", 0.5098, 0.11, 0.9527], ["O", 0.9568, 0.921, 0.865], ["O", 0.8852, 0.6586, 0.3658], ["O", 0.6033, 0.1458, 0.2311], ["O", 0.9655, 0.6387, 0.1227], ["Nb", 0.7856, 0.762, 0.6387], ["Nb", 0.854, 0.8173, 0.3529], ["Nb", 0.9711, 0.5255, 0.3201], ["O", 0.5383, 0.7377, 0.1848], ["O", 0.8403, 0.2038, 0.2142], ["O", 0.6809, 0.3324, 0.8429], ["O", 0.0064, 0.2644, 0.5923], ["O", 0.7296, 0.0669, 0.6402], ["Nb", 0.827, 0.3257, 0.1168], ["Nb", 0.1927, 0.1966, 0.8165], ["O", 0.6462, 0.8448, 0.6889], ["O", 0.8727, 0.2413, 0.9824], ["O", 0.7773, 0.7979, 0.2173], ["O", 0.4875, 0.0313, 0.6738], ["O", 0.7855, 0.3233, 0.6425], ["O", 0.8348, 0.4456, 0.9739], ["O", 0.5872, 0.8531, 0.9502], ["Nb", 0.7315, 0.122, 0.3397], ["Nb", 0.7424, 0.3684, 0.4947], ["O", 0.1695, 0.7309, 0.4989], ["O", 0.0661, 0.4169, 0.3952], ["O", 0.1454, 0.472, 0.617], ["Nb", 0.0519, 0.8006, 0.7979], ["O", 0.3668, 0.2013, 0.7833], ["O", 0.2455, 0.5823, 0.0873], ["O", 0.3362, 0.6528, 0.6827], ["O", 0.7663, 0.6172, 0.6292], ["Nb", 0.6068, 0.973, 0.5877], ["O", 0.4577, 0.3571, 0.343], ["O", 0.341, 0.0427, 0.503], ["O", 0.8935, 0.698, 0.8757], ["O", 0.0486, 0.548, 0.9434], ["O", 0.0089, 0.853, 0.3548], ["O", 0.8164, 0.2017, 0.4638], ["Sr", 0.0325, 0.0499, 0.2636], ["O", 0.6736, 0.3665, 0.1395], ["Nb", 0.5542, 0.2958, 0.232], ["O", 0.1168, 0.18, 0.4053], ["Nb", 0.6517, 0.7833, 0.1073], ["O", 0.2048, 0.1326, 0.6654], ["O", 0.9356, 0.8001, 0.6702], ["O", 0.8902, 0.1804, 0.7822], ["O", 0.2651, 0.2201, 0.9717], ["Nb", 0.4179, 0.2467, 0.9524], ["Nb", 0.8706, 0.152, 0.6185], ["Sr", 0.4453, 0.8097, 0.77], ["Nb", 0.3848, 0.9161, 0.3849], ["O", 0.9302, 0.4519, 0.7712], ["Nb", 0.8731, 0.6031, 0.9934], ["O", 0.332, 0.523, 0.4815], ["O", 0.4496, 0.2797, 0.1084], ["O", 0.6334, 0.0517, 0.4413], ["O", 0.4906, 0.2435, 0.5586], ["Nb", 0.6275, 0.0037, 0.9806], ["O", 0.9234, 0.4289, 0.1961], ["Nb", 0.1227, 0.3023, 0.497], ["O", 0.959, 0.0385, 0.0741]]}, "structure_after_r2scan": {"lattice_angstrom": [[11.368, 0.001, -0.051], [0.001, 11.57, -0.097], [-0.051, -0.097, 11.852]], "sites_fractional": [["O", 0.6044, 0.449, 0.5096], ["Sr", 0.1408, 0.9683, 0.5385], ["O", 0.2002, 0.7651, 0.909], ["O", 0.7676, 0.8369, 0.5162], ["Nb", 0.4394, 0.402, 0.5119], ["O", 0.2105, 0.9367, 0.3435], ["O", 0.9597, 0.0261, 0.6099], ["Nb", 0.1177, 0.6864, 0.03], ["O", 0.8612, 0.4456, 0.4503], ["O", 0.4758, 0.6454, 0.8626], ["Nb", 0.9474, 0.0482, 0.9245], ["O", 0.3318, 0.7585, 0.3216], ["O", 0.1094, 0.6541, 0.6929], ["O", 0.7144, 0.6633, 0.0465], ["O", 0.6798, 0.2962, 0.3654], ["Nb", 0.233, 0.62, 0.5724], ["Nb", 0.1689, 0.7728, 0.3114], ["Nb", 0.0822, 0.5012, 0.7647], ["O", 0.4412, 0.4519, 0.667], ["Nb", 0.388, 0.148, 0.6093], ["O", 0.3005, 0.2944, 0.5321], ["O", 0.501, 0.8633, 0.4838], ["O", 0.1449, 0.795, 0.1566], ["Nb", 0.8226, 0.3286, 0.8431], ["O", 0.6794, 0.96, 0.1258], ["O", 0.1908, 0.8866, 0.7219], ["O", 0.1255, 0.3349, 0.8021], ["O", 0.1019, 0.0925, 0.8665], ["O", 0.778, 0.0124, 0.9061], ["O", 0.0995, 0.618, 0.3237], ["O", 0.455, 0.968, 0.2545], ["O", 0.8297, 0.9935, 0.3316], ["Nb", 0.3956, 0.529, 0.8036], ["O", 0.2342, 0.5258, 0.8401], ["O", 0.4471, 0.4051, 0.8983], ["O", 0.5296, 0.118, 0.9542], ["O", 0.9879, 0.8936, 0.8902], ["O", 0.8785, 0.6529, 0.3751], ["O", 0.6012, 0.1485, 0.2344], ["O", 0.9484, 0.6821, 0.0747], ["Nb", 0.788, 0.7402, 0.6768], ["Nb", 0.8386, 0.8127, 0.3745], ["Nb", 0.9729, 0.5158, 0.3419], ["O", 0.4989, 0.7304, 0.1605], ["O", 0.8569, 0.2136, 0.2255], ["O", 0.6735, 0.3195, 0.8677], ["O", 0.0008, 0.263, 0.6009], ["O", 0.7228, 0.0521, 0.6444], ["Nb", 0.8413, 0.3298, 0.1265], ["Nb", 0.2038, 0.1997, 0.8096], ["O", 0.6312, 0.8222, 0.6915], ["O", 0.8776, 0.2462, 0.9904], ["O", 0.7256, 0.787, 0.2616], ["O", 0.4811, 0.0123, 0.6689], ["O", 0.7743, 0.3157, 0.6623], ["O", 0.8399, 0.4564, 0.9761], ["O", 0.5713, 0.8577, 0.9599], ["Nb", 0.7246, 0.1177, 0.3509], ["Nb", 0.7433, 0.362, 0.5111], ["O", 0.1898, 0.7495, 0.4952], ["O", 0.0777, 0.4011, 0.3989], ["O", 0.1422, 0.4693, 0.6127], ["Nb", 0.0821, 0.7987, 0.787], ["O", 0.3801, 0.2008, 0.7788], ["O", 0.1845, 0.5625, 0.073], ["O", 0.3433, 0.6616, 0.678], ["O", 0.7836, 0.6063, 0.6124], ["Nb", 0.6066, 0.941, 0.5868], ["O", 0.4574, 0.3601, 0.3458], ["O", 0.352, 0.0459, 0.4886], ["O", 0.7926, 0.693, 0.8339], ["O", 0.0194, 0.6288, 0.883], ["O", 0.0043, 0.8456, 0.359], ["O", 0.8117, 0.1934, 0.4802], ["Sr", 0.0288, 0.0466, 0.2636], ["O", 0.6856, 0.3738, 0.1502], ["Nb", 0.5589, 0.3026, 0.2367], ["O", 0.1121, 0.161, 0.4208], ["Nb", 0.6313, 0.7838, 0.1223], ["O", 0.2123, 0.1441, 0.6541], ["O", 0.9439, 0.7999, 0.6851], ["O", 0.8902, 0.1744, 0.7966], ["O", 0.2774, 0.2213, 0.964], ["Nb", 0.434, 0.2562, 0.9499], ["Nb", 0.8632, 0.1414, 0.6342], ["Sr", 0.4057, 0.8288, 0.8029], ["Nb", 0.3868, 0.9138, 0.3703], ["O", 0.9257, 0.452, 0.7739], ["Nb", 0.8493, 0.6183, 0.963], ["O", 0.3325, 0.525, 0.4785], ["O", 0.4605, 0.2933, 0.1045], ["O", 0.6286, 0.0432, 0.4446], ["O", 0.5074, 0.2425, 0.5613], ["Nb", 0.639, 0.9996, 0.9836], ["O", 0.9334, 0.4502, 0.2009], ["Nb", 0.1237, 0.2888, 0.5079], ["O", 0.9759, 0.0487, 0.0695]]}, "run_times": ["r²SCAN and HSE06 on the channel's crystal in our DFT code (4 atoms): 11 s on 16 vCPUs (Intel Xeon).", "melt and quench of the insulator on the channel with PET-MAD, 10 runs (281 atoms): 1,310 to 5,133 s each on 16 vCPUs (AMD EPYC).", "r²SCAN relaxation of the stack in our DFT code, 10 runs (371 atoms): 496 to 934 s each on 16 vCPUs (AMD EPYC, Intel Xeon).", "melt, quench and vibrations of the glass with PET-MAD, on its energy's gradient, 6 runs (97 atoms): 1,658 to 2,644 s each on 4 vCPUs (AMD EPYC, Intel Xeon).", "r²SCAN relaxation of the glass in our DFT code, 6 runs (97 atoms): 159 to 542 s each on 16 vCPUs (AMD EPYC, Intel Xeon).", "levels of the glass in our DFT code, once with HSE06 and twice with dielectric-dependent PBE0, 6 runs (97 atoms): 219 to 606 s each on 16 vCPUs (AMD EPYC, Intel Xeon)."]}